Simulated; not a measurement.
{"formula": "Eu2Rh5B4", "space_group": "Fmmm", "property": "electric field gradients and quadrupole couplings", "method": {"name": "r²SCAN", "program": "dft", "known_error": "In our tests on 74 crystals, none a known magnet or with a U, 83 quadrupole couplings lay typically 10% from the measured ones, but small ones can be far off, and in four salts with nearly degenerate d orbitals Fe's Mössbauer splittings were mostly 1.6 to 3 times too large."}, "notes": ["The gradients are for atoms at rest. Vzz is the tensor's principal value of largest size. A coupling is the size of eQVzz/h, for the isotope's tabulated quadrupole moment Q (Stone, IAEA, INDC(NDS)-0833, 2021). A site's number counts its element's sites in the structure's order.", "Spin–orbit coupling is left out, which can move the gradients at and beside Eu. In our tests it moved some heavy elements' by next to nothing, and Bi's in Bi₂Se₃ by over half.", "We haven't compared a gradient at Eu with measurement, so the known error doesn't cover it.", "The gradients are those of the magnetic state, whose order, uneven filling of the orbitals or slight distortion can give a site a gradient or an asymmetry that the structure's symmetry forbids. Where it makes a site's atoms differ, the largest is given. An NQR line leaves out the hyperfine field of that order, which would split it.", "The remaining notes are on the crystal's structure and ground state.", "r²SCAN puts Eu's filled 4f levels too high, which narrows the gap of a compound of divalent Eu or closes it, and its volume can be 5% too small. It also binds trivalent Eu too weakly, by about 0.6 eV for each Eu atom beyond its usual error, in our test against measurement.", "r²SCAN can choose the wrong magnetic order in a metal."], "caution": "Some of these results are doubtful; see the notes after them.", "values": {"sites": {"Eu": {"Vzz_1e21_V_per_m2": -17.0, "asymmetry": 0.9, "isotope": "151Eu", "quadrupole_coupling_size_MHz": 371, "highest_NQR_line_MHz": 99.9}, "Rh1": {"Vzz_1e21_V_per_m2": 6.98, "asymmetry": 0.76}, "Rh2": {"Vzz_1e21_V_per_m2": 4.7, "asymmetry": 0.03}, "Rh3": {"Vzz_1e21_V_per_m2": 8.06, "asymmetry": 0.2}, "B": {"Vzz_1e21_V_per_m2": 0.66, "asymmetry": 0.72, "Vzz_axis": "at 84° to its shortest bond (to Rh)", "isotope": "11B", "quadrupole_coupling_size_MHz": 0.65, "highest_NQR_line_MHz": 0.352}}}, "structure": {"cell": {"a": 5.496, "b": 9.929, "c": 11.241}, "sites": [["Eu", "8i", 0, 0, 0.3575], ["Rh", "4a", 0, 0, 0], ["Rh", "8e", 0.25, 0.25, 0], ["Rh", "8f", 0.25, 0.25, 0.25], ["B", "16m", 0, 0.1618, 0.1296]], "relaxed_in": "r²SCAN", "starting_structure": "a measured one from the Crystallography Open Database"}, "ground_state": {"method": "r²SCAN", "program": "dft", "energy_above_hull_meV_per_atom": 0, "magnetic_order": "ferromagnetic"}, "notes_on_the_results": {"notes": ["By Löwdin's projections, B's p orbital along the axis of Vzz holds 0.77 electrons, and the two across it 0.84 each on average. These counts move charge from anions to cations, so they compare only between sites with like neighbours, and to about 0.03 electron. In our tests an imbalance of under 0.2 electron followed the gradient poorly.", "At Eu, Rh1, Rh2 and Rh3, a coarser mesh of k-points may change the gradient by up to a quarter, or by 0.04 × 10²¹ V/m² where it is small.", "Where the asymmetry is near 1, Vzz's sign and axis say little."]}, "run_times": {"this_property": ["r²SCAN single point with electric field gradients, 2 runs (11 atoms, spin-polarised): 46 s (640 k-points) and 64 s (1,372 k-points) on 16 vCPUs (AMD EPYC).", "r²SCAN single point (11 atoms, 640 k-points, spin-polarised): 50 s on 16 vCPUs (AMD EPYC).", "Together these used 43 vCPU-minutes."]}}